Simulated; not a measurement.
{"formula": "LaIn(AsO4)2", "space_group": "I-4", "property": "lattice thermal conductivity", "of": {"temperature_K": 300}, "method": {"name": "the phonons' Boltzmann equation with three-phonon, four-phonon and isotope scattering, and wave-like tunnelling between branches, on forces from r²SCAN", "program": "The DFT code, phono3py 4.13 and FourPhonon 1.3, with our own scripts for the force constants", "known_error": "In our test of r²SCAN near 300 K on 44 crystals that are bonded in three dimensions, it lay typically 13% above single crystals' measured values and 50% above polycrystals', and one in ten was off by a factor of 2."}, "notes": ["The crystal is taken as perfectly ordered, and any mixing of its elements on one kind of site, as in a solid solution, would usually lower the conductivity, and greatly if their masses differ widely.", "The conductivity is a mean over directions, for the perfect lattice as it is at 0 K, whether or not that survives to this temperature.", "The force constants were fitted to the forces in 118 randomly displaced supercells, with Born charges found by perturbation theory with r²SCAN.", "The strongest bonds set the cubic forces' share, which says little of a loosely held atom.", "The carriers' medians are weighted by the heat that each mode carries, and that of the free path needn't be the product of the other two. These medians follow whichever modes still carry the heat, so more scattering can raise them.", "Branches are counted from the lowest at each wavevector.", "The phonons' mesh has 810 wavevectors, and a listed mode's share of the heat is that of all its equivalent wavevectors together. The modes nearest Γ also stand for the longer waves that the mesh misses, so their shares, and those of the lowest frequencies, depend on the mesh.", "Tunnelling between branches is in the conductivity, and is left out of the shares of the heat and of the medians.", "An element's sites are numbered in the order in which the structure lists them.", "Wavevectors q are in the reciprocal axes of the conventional cell.", "The remaining notes are on the crystal's structure and ground state.", "The gap in r²SCAN is typically 20 to 30% too narrow, by our tests."], "structure": {"cell": {"a": 5.015, "c": 11.577}, "sites": [["La", "2a", 0, 0, 0], ["In", "2c", 0, 0.5, 0.25], ["As", "2b", 0, 0, 0.5], ["As", "2d", 0, 0.5, 0.75], ["O", "8g", 0.1339, 0.2489, 0.4194], ["O", "8g", 0.1581, 0.7505, 0.8223]], "relaxed_in": "r²SCAN", "starting_structure": "a calculated one from the Alexandria database"}, "values": {"conductivity_W_per_m_K": 1.9, "conductivity_by_axis_W_per_m_K": {"a": 2.2, "b": 2.2, "c": 1.3}, "isotopically_pure_conductivity_W_per_m_K": 1.9, "conductivity_in_100_nm_grains_W_per_m_K": 1.7, "conductivity_by_axis_within_one_100_nm_grain_W_per_m_K": {"a": 1.9, "b": 1.9, "c": 1.2}, "frequency_below_which_heat_is_carried_in_100_nm_grains_cm-1": {"50%": 77, "90%": 335}, "percent_of_heat_by_the_lowest_three_branches_in_100_nm_grains": 58, "lattice_thermal_diffusivity_mm2_per_s": 0.76, "isochoric_heat_capacity_MJ_per_m3_K": 2.54, "heat_carriers": {"median_free_path_nm": 5.3, "median_speed_km_per_s": 2.4, "median_lifetime_ps": 2.2, "percent_of_heat_capacity_that_carries_half_the_heat": 1.8}, "frequency_below_which_heat_is_carried_cm-1": {"50%": 68, "90%": 313}, "percent_of_heat_by_frequency_cm-1": {"0 to 50": 29, "50 to 100": 34, "100 to 150": 11, "150 to 200": 8, "200 to 250": 4, "250 to 300": 3, "300 to 350": 2, "350 to 400": 2, "400 to 450": 2, "over 450": 4}, "percent_of_heat_by_branch": {"1": 14, "2": 25, "3": 24, "4": 3, "5": 2, "6": 2, "7 to 36": 30}, "modes_that_carry_the_most_heat": [{"branch": 2, "at": "q = (1/9, 0, 0)", "equivalent_wavevectors": 4, "frequency_cm-1": 25, "speed_km_per_s": 3.8, "lifetime_ps": 22, "percent_of_heat": 5.9}, {"branch": 3, "at": "q = (1/9, 0, 0)", "equivalent_wavevectors": 4, "frequency_cm-1": 45, "speed_km_per_s": 5.9, "lifetime_ps": 7.5, "percent_of_heat": 4.8}, {"branch": 3, "at": "q = (1/9, 0, 1/5)", "equivalent_wavevectors": 8, "frequency_cm-1": 53, "speed_km_per_s": 5.4, "lifetime_ps": 5.8, "percent_of_heat": 4.7}, {"branch": 2, "at": "q = (1/9, 0, 1/5)", "equivalent_wavevectors": 8, "frequency_cm-1": 29, "speed_km_per_s": 3.3, "lifetime_ps": 8.7, "percent_of_heat": 2.7}, {"branch": 3, "at": "q = (1/9, 1/9, 0)", "equivalent_wavevectors": 4, "frequency_cm-1": 65, "speed_km_per_s": 5.7, "lifetime_ps": 5.6, "percent_of_heat": 2.7}, {"branch": 3, "at": "q = (1/9, 1/9, 1/5)", "equivalent_wavevectors": 8, "frequency_cm-1": 69, "speed_km_per_s": 5.3, "lifetime_ps": 3.1, "percent_of_heat": 2.2}, {"branch": 3, "at": "q = (0, 0, 1/5)", "equivalent_wavevectors": 2, "frequency_cm-1": 30, "speed_km_per_s": 5.1, "lifetime_ps": 11, "percent_of_heat": 1.9}, {"branch": 1, "at": "q = (1/9, 0, 1/5)", "equivalent_wavevectors": 8, "frequency_cm-1": 24, "speed_km_per_s": 2.6, "lifetime_ps": 8.9, "percent_of_heat": 1.7}], "heat_capacity_weighted_anharmonic_linewidth_percent_of_frequency": 2.9, "cubic_forces_at_classical_thermal_displacements_percent_of_harmonic": 14, "four_phonon_percent_of_heat_carrying_phonons_scattering": 11, "tunnelling_percent_of_conductivity": 18}, "ground_state": {"method": "r²SCAN", "program": "dft", "energy_above_hull_meV_per_atom": 67, "magnetic_order": "none"}, "notes_on_the_results": {"notes": ["The conductivity would be 11% higher without four-phonon scattering, and 1% lower in the relaxation-time approximation.", "Our own correction for the longest sound waves, which phono3py's mesh samples poorly, gives 10% of the conductivity.", "The grains' walls are taken to scatter every phonon. The conductivity in grains includes 0.34 W/(m K) of tunnelling, which was calculated again with the walls' scattering added to the modes' widths. The values by axis within one grain include tunnelling.", "Tunnelling isn't calculated again for the mean values without four-phonon scattering and with one isotope of each element, but is held at 0.34 W/(m K).", "By the fitted force constants, the lowest optical mode at Γ is 109 cm⁻¹, moving the atoms mostly along c, with 69% of its kinetic energy on In, 19% on As (11% on As1) and 12% on O (10% on O1); and the lowest mode of the waves that double the cell, at the zone-boundary point q = (0, 0, 1), is 53 cm⁻¹, moving the atoms mostly perpendicular to c, with 41% of its kinetic energy on In, 24% on O (13% on O1 and 11% on O2), 20% on As (12% on As2) and 15% on La. A mode can be low because its atoms are heavy, so these shares needn't show which atom is held most loosely.", "A separate calculation of its harmonic spectrum, by frozen waves, found no imaginary mode at its own wavevectors."]}, "run_times": {"this_property": ["Drawing of randomly displaced supercells: 2 s on 4 vCPUs (Intel Xeon).", "r²SCAN single point, 24 runs (60 atoms): from 6 s (2×2×2 k-mesh) to 13 s (12 k-points) on 16 vCPUs (AMD EPYC), summing to 3.4 min.", "r²SCAN single point, 98 runs: from 7 s (36 atoms, 2×2×2 k-mesh) to 31 s (60 atoms, 6 k-points) on 4 vCPUs (AMD EPYC), summing to 25 min.", "r²SCAN DFPT permittivity and Born charges with their ground state (12 atoms, 128 k-points, further k-points of its own for the field's response): 15 s on 16 vCPUs (AMD EPYC).", "phono3py and FourPhonon, phonon Boltzmann transport with three-phonon scattering and randomly sampled four-phonon processes, after a fit of force constants to given forces (12 atoms, 810 three-phonon q-points): 3.3 min on 16 vCPUs (Intel Xeon).", "Together these used 3.5 vCPU-hours."]}}